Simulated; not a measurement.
{"formula": "SbP3O9", "space_group": "Cc", "property": "effective masses", "method": {"name": "r²SCAN without spin–orbit coupling or phonons, as the bare bands' conductivity masses, averaged over each edge's carriers at 300 K", "program": "The DFT code and BoltzTraP2 26.3.1", "known_error": "We have no test on bands as narrow as its holes', whose masses depend strongly on the functional, and whose real carriers often hop as small polarons, while in our tests the electrons' masses of 12 semiconductors were 8% off HSE06's."}, "notes": ["A carrier's mass is the harmonic mean over directions.", "The distance to the next band is the least at one k-point, among the states within 0.1 eV of the edge.", "Spin–orbit coupling on its heavy atoms can change the masses markedly.", "Coordinates of k are in the reciprocal axes of the conventional cell.", "The remaining notes are on the crystal's structure and ground state.", "The gap in r²SCAN is typically 20 to 30% too narrow, by our tests."], "caution": "The crystal's structure or ground state is in some doubt; see the notes after the results.", "structure": {"cell": {"a": 13.938, "b": 6.595, "c": 10.267, "beta": 124.76}, "sites": [["Sb", "4a", 0, 0.2667, 0], ["P", "4a", 0.17, 0.1424, 0.8796], ["P", "4a", 0.2449, 0.4263, 0.736], ["P", "4a", 0.3437, 0.0611, 0.6758], ["O", "4a", 0.0614, 0.2432, 0.8481], ["O", "4a", 0.1601, 0.0357, 0.2872], ["O", "4a", 0.1215, 0.5066, 0.1158], ["O", "4a", 0.2504, 0.3171, 0.8776], ["O", "4a", 0.2647, 0.2514, 0.6465], ["O", "4a", 0.248, 0.1035, 0.0682], ["O", "4a", 0.3408, 0.5755, 0.8029], ["O", "4a", 0.402, 0.0038, 0.3461], ["O", "4a", 0.42, 0.1045, 0.6219]], "relaxed_in": "r²SCAN", "starting_structure": "a calculated one from the Alexandria database"}, "values": {"electron_mass_mₑ": 1.4, "electron_masses_by_direction_mₑ": {"at 9° from c": 0.77, "along b": 1.7, "at 9° from the normal to the bc plane": 4.5}, "electron_density_of_states_mass_mₑ": 1.8, "effective_density_of_conduction_states_at_300_K_per_cm3": 6e+19, "conduction_bottom_at": "zone-boundary point k = (1, 0, 0)", "distance_to_the_next_conduction_band_eV": 0.49, "hole_mass_mₑ": 10, "hole_masses_by_direction_mₑ": {"along b": 6.8, "at 18° from [101]": 12, "at 3° from [10−1]": 15}, "hole_density_of_states_mass_mₑ": 11, "effective_density_of_valence_states_at_300_K_per_cm3": 9.2e+20, "valence_top_at": "near k = (0, 0.4, 0)", "distance_to_the_next_valence_band_eV": 0.0}, "ground_state": {"method": "r²SCAN", "program": "dft", "energy_above_hull_meV_per_atom": 0, "magnetic_order": "none"}, "notes_on_the_results": {"notes": ["The remaining notes are on the crystal's structure and ground state.", "The crystal's relaxation moved far from the starting structure."]}, "run_times": {"this_property": ["r²SCAN single point with band energies, 5 runs (26 atoms, 30 k-points): from 25 s (bands at 50 k-points) to 94 s (bands at 320 k-points) on 16 vCPUs (AMD EPYC), summing to 5.7 min.", "r²SCAN single point with band energies (26 atoms, 30 k-points, bands at 1 k-point): 22 s on 4 vCPUs (AMD EPYC).", "BoltzTraP2, band interpolation and Boltzmann transport (26 atoms, 4 bands, 560 irreducible k-points): 5 s on 4 vCPUs (AMD EPYC).", "Together these used 93 vCPU-minutes."]}}